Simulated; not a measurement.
{"formula": "YPd2In7", "space_group": "I4/mmm", "property": "orbital make-up of the electronic states", "method": {"name": "r²SCAN, with Löwdin's projections of the states", "program": "our DFT code", "known_error": "In our tests on 61 crystals, our DFT code and VASP agreed within 0.05 eV on a centre and 1 point on a share nine times in ten, but another choice of orbitals often changes a share by 10 to 60% of itself, and typically moves a centre by 0.1 eV, or by 0.3 for an early metal's d and 0.7 for a metal's p."}, "notes": ["Our DFT code projects the states on free atoms' orbitals, made orthogonal by Löwdin's method, and our own script averages over energy, so counts and shares are approximate.", "A shell's centre is the mean energy of the middle 80% of its filled states, over all its element's atoms, and its marks are the means around their 10% and 90% points. Its count includes its share of the bonds, so a formally empty shell has one too.", "Energies are from the Fermi level, and states are counted down to −12 eV, or −17 for Y 4d, In 5s and In 5p. A shell may have gaps between its marks, so its centre is a mean and needn't be a level. Weight in a distant band can pull a mark far out, and the centre too.", "Densities of states are of both spins, and are converged to about 5%, except beside narrow peaks and in dips. Those at the Fermi level are averaged over about 0.1 eV, so beside a steep edge they take in its tail.", "The rest of the states lies in shells that aren't named, such as most elements' outer s, or in no orbital, as between the atoms. Most metals' empty p shells aren't projected on, so their neighbours' counts and shares take in part of that weight.", "The d shell of Y is wide enough to take in part of the neighbours' states, so its weight in the filled states and at the Fermi level can be too high.", "These states are calculated without spin–orbit coupling, which would split In 5p."], "structure": {"cell": {"a": 4.595, "c": 21.618}, "sites": [["Y", "2a", 0, 0, 0], ["Pd", "4e", 0, 0, 0.1732], ["In", "2b", 0, 0, 0.5], ["In", "4d", 0, 0.5, 0.25], ["In", "8g", 0, 0.5, 0.1059]], "relaxed_in": "r²SCAN", "starting_structure": "a calculated one, made by putting other elements into a structure from the Materials Project or the Crystallography Open Database and relaxing it with the learned potential PET-OMat"}, "values": {"filled_shells": {"Y 4d": {"electrons_per_atom": 2.4, "centre_eV": -2.32, "lower_mark_eV": -6.1, "upper_mark_eV": -0.4}, "Pd 4d": {"electrons_per_atom": 9.3, "centre_eV": -3.52, "lower_mark_eV": -4.8, "upper_mark_eV": -2.3}, "In 5s": {"electrons_per_atom": 1.1, "centre_eV": -5.74, "lower_mark_eV": -8.5, "upper_mark_eV": -1.7}, "In 5p": {"electrons_per_atom": 1.9, "centre_eV": -3.23, "lower_mark_eV": -7.3, "upper_mark_eV": -0.6}}, "states_at_the_fermi_level_per_eV_per_atom": 0.3, "mean_states_per_eV_per_atom_in_ranges_from_the_fermi_level": {"−1.5 to 0 eV": 0.43, "−0.3 to 0 eV": 0.33, "0 to 0.3 eV": 0.25, "0 to 1.5 eV": 0.34}, "shares_at_the_fermi_level_percent": {"In 5p": 57, "Y 4d": 18, "In 5s": 13, "Pd 4d": 9, "the rest": 4}, "states_at_the_fermi_level_per_eV_per_atom_of_its_element": {"Y 4d": 0.52, "Pd 4d": 0.13, "In 5s": 0.054, "In 5p": 0.24}}, "ground_state": {"method": "r²SCAN", "program": "our DFT code", "energy_above_hull_meV_per_atom": 0, "magnetic_order": "none"}, "notes_on_the_results": {"notes": ["Within 1.5 eV of the Fermi level the density of states, per eV and atom and averaged over about 0.1 eV, is highest (0.50) at the lower end of that range. Within 1.5 eV of the Fermi level it is lowest (0.23) at +0.15 eV."]}, "run_times": {"this_property": ["Our DFT code, r²SCAN single point with density of states (10 atoms, 8×8×8 k-mesh, 15×15×15 k-mesh for the density of states): 33 s on 16 vCPUs (AMD EPYC)."]}}